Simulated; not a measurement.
{"formula": "LaScMgSn2", "space_group": "I-4m2", "property": "orbital make-up of the electronic states", "method": {"name": "r²SCAN, with Löwdin's projections of the states", "program": "our DFT code", "known_error": "In our tests on 61 crystals, our DFT code and VASP agreed within 0.05 eV on a centre and 1 point on a share nine times in ten, but another choice of orbitals often changes a share by 10 to 60% of itself, and typically moves a centre by 0.1 eV, or by 0.3 for an early metal's d and 0.7 for a metal's p."}, "notes": ["Our DFT code projects the states on free atoms' orbitals, made orthogonal by Löwdin's method, and our own script averages over energy, so counts and shares are approximate.", "A shell's centre is the mean energy of the middle 80% of its filled states, over all its element's atoms, and its marks are the means around their 10% and 90% points. Its count includes its share of the bonds, so a formally empty shell has one too.", "Energies are from the Fermi level, and states are counted down to −12 eV, or −17 for La 5d, Sc 3d, Sn 5s and Sn 5p. A shell may have gaps between its marks, so its centre is a mean and needn't be a level. Weight in a distant band can pull a mark far out, and the centre too.", "Densities of states are of both spins, and are converged to about 5%, except beside narrow peaks and in dips. Those at the Fermi level are averaged over about 0.1 eV, so beside a steep edge they take in its tail.", "The rest of the states lies in shells that aren't named, such as most elements' outer s, or in no orbital, as between the atoms. Most metals' empty p shells aren't projected on, so their neighbours' counts and shares take in part of that weight.", "The d shells of La and Sc are wide enough to take in part of the neighbours' states, so their weight in the filled states and at the Fermi level can be too high.", "The f shell of La is empty in the free atom, so its count is mixed in from other states, and its weight in the filled states and at the Fermi level depends much on the projection.", "These states are calculated without spin–orbit coupling, which would split Sn 5p."], "values": {"filled_shells": {"La 5d": {"electrons_per_atom": 2.1, "centre_eV": -1.87, "lower_mark_eV": -6.2, "upper_mark_eV": -0.4}, "La 4f": {"electrons_per_atom": 0.1, "centre_eV": -1.27, "lower_mark_eV": -3.8, "upper_mark_eV": -0.2}, "Sc 3d": {"electrons_per_atom": 1.9, "centre_eV": -1.42, "lower_mark_eV": -4.4, "upper_mark_eV": -0.3}, "Sn 5s": {"electrons_per_atom": 1.4, "centre_eV": -7.73, "lower_mark_eV": -8.8, "upper_mark_eV": -4.7}, "Sn 5p": {"electrons_per_atom": 3.4, "centre_eV": -2.37, "lower_mark_eV": -4.6, "upper_mark_eV": -0.9}}, "states_at_the_fermi_level_per_eV_per_atom": 0.37, "mean_states_per_eV_per_atom_in_ranges_from_the_fermi_level": {"−1.5 to 0 eV": 0.52, "−0.3 to 0 eV": 0.37, "0 to 0.3 eV": 0.44, "0 to 1.5 eV": 0.95}, "shares_at_the_fermi_level_percent": {"Sc 3d": 36, "La 5d": 32, "Sn 5p": 15, "La 4f": 4, "Sn 5s": 1, "the rest": 11}, "states_at_the_fermi_level_per_eV_per_atom_of_its_element": {"La 5d": 0.59, "La 4f": 0.067, "Sc 3d": 0.66, "Sn 5s": 0.013, "Sn 5p": 0.14}}, "structure": {"cell": {"a": 4.594, "c": 12.86}, "sites": [["La", "2a", 0, 0, 0], ["Sc", "2c", 0, 0.5, 0.25], ["Mg", "2d", 0, 0.5, 0.75], ["Sn", "4e", 0, 0, 0.3874]], "relaxed_in": "r²SCAN", "starting_structure": "a calculated one from the Alexandria database"}, "ground_state": {"method": "r²SCAN", "program": "our DFT code", "energy_above_hull_meV_per_atom": 64, "magnetic_order": "none"}, "notes_on_the_results": {"notes": ["Within 1.5 eV of the Fermi level the density of states, per eV and atom and averaged over about 0.1 eV, is highest (3.75) at the upper end of that range. Within 1.5 eV of the Fermi level it is lowest (0.36) at −0.05 eV."]}, "run_times": {"this_property": ["Our DFT code, r²SCAN single point with density of states (5 atoms, 8×8×8 k-mesh, 15×15×15 k-mesh for the density of states): 52 s on 4 vCPUs (AMD EPYC)."]}}